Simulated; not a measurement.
{"formula": "C7H7N2NdO8", "space_group": "P-1", "property": "effective masses", "method": {"name": "r²SCAN+rVV10 without spin–orbit coupling or phonons, as the bare bands' conductivity masses, averaged over each edge's carriers at 300 K", "program": "Our DFT code and BoltzTraP2 26.3.1"}, "notes": ["A carrier's mass is the harmonic mean over directions.", "The distance to the next band is the least at one k-point, among the states within 0.1 eV of the edge.", "A density-of-states mass gives the effective density of states at 300 K, and can lie under the conductivity mass where a band isn't parabolic.", "Real 4f levels, which are left out, can lie within the gap, and then take the place of a band edge.", "Values are capped at 50 mₑ. A heavier mass is only rough, and the interpolation's noise can make it far too light.", "Coordinates of k are in the reciprocal axes of the conventional cell.", "The remaining notes are on the crystal's structure and ground state.", "Nd is calculated as trivalent, with its 4f electrons held in the core, so their moment and levels are left out. Its PAW file is pslibrary's, regenerated with an added f projector that was set by agreement with VASP.", "The gap in r²SCAN+rVV10 is usually too narrow, but the 4f levels that are left out, above all Pr's and Tb's, can really lie inside a wide gap, and make the real one narrower still."], "caution": "Some of these results are doubtful; see the notes after them.", "values": {"electron_mass_mₑ": 6.1, "electron_masses_by_direction_mₑ": {"at 3° from a": 2.5, "at 2° from the normal to the ab plane": 15, "at 11° from b": 42}, "electron_mass_within_layers_mₑ": 8.8, "electron_density_of_states_mass_mₑ": 7.4, "effective_density_of_conduction_states_at_300_K_per_cm3": 5e+20, "conduction_bottom_at": "zone-boundary point k = (0, 0.5, −0.5)", "distance_to_the_next_conduction_band_eV": 0.12, "hole_mass_mₑ": 48, "hole_masses_by_direction_mₑ": {"at 10° from a": 32, "at 22° from [011]": 39, "at 10° from [01−1]": "over 50"}, "hole_mass_within_layers_mₑ": "over 50", "hole_density_of_states_mass_mₑ": 16, "effective_density_of_valence_states_at_300_K_per_cm3": 1.5e+21, "valence_top_at": "zone-boundary point k = (0.5, −0.5, 0)", "distance_to_the_next_valence_band_eV": 0.03}, "structure": {"cell": {"a": 7.787, "b": 8.568, "c": 8.639, "alpha": 115.43, "beta": 100.33, "gamma": 97.49}, "sites": [["Nd", "2i", 0.1609, 0.4182, 0.1766], ["C", "2i", 0.0726, 0.9951, 0.072], ["C", "2i", 0.1081, 0.3452, 0.7515], ["C", "2i", 0.227, 0.2211, 0.7469], ["C", "2i", 0.2429, 0.0895, 0.5889], ["C", "2i", 0.4198, 0.131, 0.9038], ["C", "2i", 0.4349, -0.0022, 0.7453], ["C", "2i", 0.4405, 0.5239, 0.5655], ["O", "2i", 0.0058, 0.3243, 0.6123], ["O", "2i", 0.0571, 0.849, 0.0761], ["O", "2i", 0.0785, 0.7026, 0.715], ["O", "2i", 0.1127, 0.4672, 0.9039], ["O", "2i", 0.1931, 0.1325, 0.1733], ["O", "2i", 0.2816, 0.5239, 0.5023], ["O", "2i", 0.3009, 0.7238, 0.2508], ["O", "2i", 0.4903, 0.4407, 0.2779], ["N", "2i", 0.3125, 0.2393, 0.9045], ["N", "2i", 0.3446, 0.976, 0.5888], ["H", "2i", 0.023, 0.7165, 0.6124], ["H", "2i", 0.1602, 0.6283, 0.6651], ["H", "2i", 0.172, 0.0748, 0.4613], ["H", "2i", 0.2287, 0.7717, 0.1848], ["H", "2i", 0.3251, 0.8123, 0.3784], ["H", "2i", 0.495, 0.152, 0.0321], ["H", "2i", 0.4767, 0.0901, 0.2545]], "relaxed_in": "r²SCAN+rVV10", "starting_structure": "a measured one from the Crystallography Open Database"}, "ground_state": {"method": "r²SCAN+rVV10", "program": "our DFT code", "energy_above_hull_meV_per_atom": 147, "magnetic_order_without_4f_moments": "none"}, "notes_on_the_results": {"notes": ["Holes, whose edge lies at the zone-boundary point k = (0.5, −0.5, 0): 32.2 mₑ at 10° from a, 38.6 at 22° from [011] and 190 at 10° from [01−1], with a harmonic mean of 48.2. Within the layers the mass runs from 36.5 mₑ at 16° from [111] to 97 at 6° from b, with a harmonic mean of 53, or 42.2 with the heavier counted as 50. Their density-of-states mass, with all bands and valleys, is 15.6 mₑ. At the edge's own wavevector, the next band lies 0.20 eV lower. Among the states within 0.1 eV of the edge, that vertical distance falls to about 0.03 eV.", "HSE06 puts the valence top at zone-boundary point k = (0.5, 0, −0.5), so the holes' masses may differ from these."], "on_the_method": {"known_error": "We have no test on bands as narrow as its electrons' and holes', whose masses depend strongly on the functional, and whose real carriers often hop as small polarons."}}, "run_times": {"this_property": ["Our DFT code, r²SCAN+rVV10 single point with band energies, 4 runs (50 atoms, 3×3×3 k-mesh): from 16 s (bands at 62 k-points) to 50 s (bands at 320 k-points) on 16 vCPUs (AMD EPYC), summing to 2.4 min.", "BoltzTraP2, band interpolation and Boltzmann transport (50 atoms, 7 bands, 328 irreducible k-points): 4 s on 4 vCPUs (AMD EPYC).", "Together these used 39 vCPU-minutes."]}}